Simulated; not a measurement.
{"formula": "Ba2YOsO6", "space_group": "Fm-3m", "property": "electric field gradients and quadrupole couplings", "method": {"name": "r²SCAN", "program": "dft", "known_error": "In our tests on 74 crystals, none a known magnet or with a U, 83 quadrupole couplings lay typically 10% from the measured ones, but small ones can be far off, and in four salts with nearly degenerate d orbitals Fe's Mössbauer splittings were mostly 1.6 to 3 times too large."}, "notes": ["The gradients are for atoms at rest. Vzz is the tensor's principal value of largest size. A coupling is the size of eQVzz/h, for the isotope's tabulated quadrupole moment Q (Stone, IAEA, INDC(NDS)-0833, 2021).", "Spin–orbit coupling is left out, which can move the gradients at and beside Os. In our tests it moved some heavy elements' by next to nothing, and Bi's in Bi₂Se₃ by over half.", "The gradients are those of the magnetic state, whose order, uneven filling of the orbitals or slight distortion can give a site a gradient or an asymmetry that the structure's symmetry forbids. Where it makes a site's atoms differ, the largest is given. An NQR line leaves out the hyperfine field of that order, which would split it.", "The remaining notes are on the crystal's structure and ground state.", "The magnetic orders were compared without spin–orbit coupling, which is strong on Os, and can change which is lowest.", "r²SCAN can choose the wrong magnetic order, or give one to a crystal that really has none."], "caution": "The crystal's structure or ground state is in some doubt; see the notes after the results.", "values": {"sites": {"Ba": {"Vzz_1e21_V_per_m2": 0.145, "asymmetry": 0.0, "isotope": "137Ba", "quadrupole_coupling_size_MHz": 0.826, "highest_NQR_line_MHz": 0.413}, "Y": {"Vzz_1e21_V_per_m2": -0.25, "asymmetry": 0.0}, "Os": {"Vzz_1e21_V_per_m2": null}, "O": {"Vzz_1e21_V_per_m2": 4.93, "asymmetry": 0.05, "Vzz_axis": "along ⟨100⟩ (towards a neighbouring Os)", "isotope": "17O", "quadrupole_coupling_size_MHz": 3.05, "highest_NQR_line_MHz": 0.916}}}, "structure": {"cell": {"a": 8.372}, "sites": [["Ba", "8c", 0.25, 0.25, 0.25], ["Y", "4a", 0, 0, 0], ["Os", "4b", 0.5, 0.5, 0.5], ["O", "24e", 0.2653, 0, 0]], "relaxed_in": "r²SCAN", "starting_structure": "a calculated one from the Materials Project"}, "ground_state": {"method": "r²SCAN", "program": "dft", "energy_above_hull_meV_per_atom": 0, "magnetic_order": "antiferromagnetic"}, "notes_on_the_results": {"notes": ["In 10²¹ V/m², Vzz comes out as −0.18 (asymmetry 0.00) at Os. That isn't given as a value, since this run lacks the harder PAW data that we use for that element.", "Among the atoms of O, Vzz lies along 3 different directions.", "By Löwdin's projections, O's p orbital along the axis of Vzz holds 1.57 electrons, and the two across it 1.70 each on average. These counts move charge from anions to cations, so they compare only between sites with like neighbours, and to about 0.03 electron. In our tests an imbalance of under 0.2 electron followed the gradient poorly.", "The remaining notes are on the crystal's structure and ground state.", "Without a U, the gap in r²SCAN of a compound with moments on an open d shell can be several times too narrow."]}, "run_times": {"this_property": ["r²SCAN single point with electric field gradients (20 atoms, 150 k-points, spin-polarised): 16 s on 16 vCPUs (AMD EPYC).", "r²SCAN single point (20 atoms, 150 k-points, spin-polarised): 21 s on 16 vCPUs (AMD EPYC).", "Together these used 9.9 vCPU-minutes."]}}